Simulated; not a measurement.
{"formula": "RbKCeF6", "space_group": "P-31c", "property": "band gap", "method": {"name": "HSE06, without phonons or spin–orbit coupling, but for the values that name the coupling", "program": "dft", "known_error": "In our three tests on gaps that end in an empty f level, HSE06 without spin–orbit coupling lay 0 to 1.1 eV above the measured optical gap."}, "notes": ["The change that spin–orbit coupling makes to the gap is from HSE06 made self-consistent with it."], "structure": {"cell": {"a": 6.642, "c": 10.296}, "sites": [["Rb", "2b", 0, 0, 0], ["K", "2c", "1/3", "2/3", 0.25], ["Ce", "2d", "2/3", "1/3", 0.25], ["F", "12i", 0.0537, 0.3928, 0.6385]], "relaxed_in": "r²SCAN", "starting_structure": "a calculated one from the Alexandria database"}, "values": {"band_gap_eV": 5.56, "gap_type": "direct", "valence_top_at": "M", "conduction_bottom_at": "M", "least_direct_gap_eV": 5.56, "band_gap_with_spin_orbit_eV": 5.39, "valence_top_with_spin_orbit_at": "Γ", "conduction_bottom_with_spin_orbit_at": "Γ", "least_direct_gap_with_spin_orbit_eV": 5.39}, "ground_state": {"method": "r²SCAN", "program": "dft", "energy_above_hull_meV_per_atom": 75, "band_gap_eV": 3.58, "magnetic_order": "none"}, "notes_on_the_results": {"notes": ["The conduction bands are as low at Γ, to within 0.01 eV."]}, "run_times": {"this_property": ["HSE06 single point with band energies, 2 runs (18 atoms, bands at 2 k-points): 50 s (12 k-points) and 63 s (18 k-points) on 16 vCPUs (Intel Xeon).", "r²SCAN+SOC single point with band energies (18 atoms, 18 k-points, with a search for the band edges over many further k-points): 19 s on 16 vCPUs (Intel Xeon).", "HSE06+SOC single point (18 atoms, 12 k-points): 3.6 min on 16 vCPUs (Intel Xeon).", "Together these used 93 vCPU-minutes."]}}